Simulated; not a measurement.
{"formula": "BaRhZn2Ga", "space_group": "P4/mmm", "property": "relaxed structure and formation energy", "method": {"name": "r²SCAN", "program": "dft", "known_error": "On alloys and other crystals with few anions or none in our tests, it missed measured formation enthalpies by 0.05 eV per atom and volumes by 1.5% on average. Its competing phases and elements may have used any of our builds. Put on one zero, their energies agreed within 0.13 meV per atom in nine of ten, but about one magnetic run in fifty ended in another state."}, "notes": ["A learned potential took the relaxation's first steps, and DFT finished it. No distortion of lower symmetry was looked for, except any that an order of spins or orbitals brings, so the crystal may be unstable against one.", "The hull is built from a list of measured and predicted phases of these elements, in the same method. Most of those were relaxed by a learned potential and then loosely by DFT, which in a few left the potential's cell as it was.", "In our tests the cohesive energies of 22 transition metals missed by 0.4 eV per atom on average, and a compound carries its elements' errors in proportion.", "The states at the Fermi level are averaged over about 0.1 eV.", "The formation energy is relative to bcc Ba, fcc Rh, hcp Zn and α-Ga.", "Our list of phases has no other structure of this formula, so none was compared."], "values": {"formation_energy_eV_per_atom": -0.489, "energy_above_hull_meV_per_atom": 13, "cohesive_energy_eV_per_atom": 3.14, "band_gap_eV": 0.0, "states_at_fermi_level_per_eV_per_atom": 0.47, "unenhanced_sommerfeld_coefficient_mJ_per_K2_per_mol_of_atoms": 1.12, "density_g_per_cm3": 6.41, "volume_Å3_per_atom": 22.82, "magnetic_order": "none", "dimensions_of_bonding": 3, "is_polar": false, "nearest_neighbours_Å": {"Rh–Ga": 2.38, "Rh–Zn": 2.45, "Ba–Zn": 3.41}, "neighbours": {"Ba": "8 Zn at 3.41 Å and 4 Ga at 3.46 Å [cuboctahedron]", "Rh": "2 Ga at 2.38 Å and 4 Zn at 2.45 Å", "Zn": "2 Rh at 2.45 Å (180° apart), 4 Ba at 3.41 Å and 4 Ga at 3.41 Å", "Ga": "2 Rh at 2.38 Å (180° apart), 8 Zn at 3.41 Å and 4 Ba at 3.46 Å"}, "shortest_distances_of_other_pairs_Å": {"Zn–Zn": 3.46}, "lowest_mixture_of_other_formulas": [{"formula": "BaZn5", "space_group": "Cmcm", "share_of_atoms": 0.48, "formation_energy_eV_per_atom": -0.26, "structure_is_from": "the Materials Project"}, {"formula": "BaRh2Ga2", "space_group": "Fddd", "share_of_atoms": 0.4, "formation_energy_eV_per_atom": -0.747, "structure_is_by_analogy": true}, {"formula": "BaRhGa", "space_group": "P4/nmm", "share_of_atoms": 0.12, "formation_energy_eV_per_atom": -0.653, "structure_is_from": "OQMD"}], "energy_above_that_mixture_meV_per_atom": 13}, "structure": {"cell": {"a": 4.896, "c": 4.759}, "sites": [["Ba", "1a", 0, 0, 0], ["Rh", "1d", 0.5, 0.5, 0.5], ["Zn", "2e", 0, 0.5, 0.5], ["Ga", "1c", 0.5, 0.5, 0]], "relaxed_in": "r²SCAN", "before_relaxation": {"source": "a calculated one from the Alexandria database", "space_group": "P4/mmm", "cell": {"a": 4.95, "c": 4.807}, "sites": [["Ba", "1a", 0, 0, 0], ["Rh", "1d", 0.5, 0.5, 0.5], ["Zn", "2e", 0, 0.5, 0.5], ["Ga", "1c", 0.5, 0.5, 0]]}}, "notes_on_the_results": {"notes": ["No lower state came from starting with parallel or opposed spins."]}, "run_times": {"relaxation_and_ground_state": ["The learned potential PET-MAD, first guess at the structure, which DFT may not use (5 atoms): 11 s on 4 vCPUs (AMD EPYC).", "r²SCAN single point, 11 runs: from 6 s (5 atoms, 250 k-points, light settings) to 13 s (10 atoms, 144 k-points, spin-polarised, light settings) on 4 vCPUs (AMD EPYC), summing to 98 s.", "r²SCAN relaxation, 2 runs (5 atoms): 12 s (320 k-points, 5 steps) and 19 s (700 k-points, 3 steps) on 4 vCPUs (AMD EPYC).", "r²SCAN single point with band energies (5 atoms, 392 k-points, bands at 193 k-points): 11 s on 4 vCPUs (AMD EPYC).", "Together these used 10 vCPU-minutes."]}}